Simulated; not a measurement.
{"formula": "In3GaO6", "space_group": "Ia-3", "property": "core-level shift in X-ray photoemission", "of": {"line": "Ga 2p", "reference": "gallium, in space group 64"}, "method": {"name": "r²SCAN without spin–orbit coupling, with a core electron taken out of one atom in a supercell of 40 atoms, and the valence electrons relaxed (ΔSCF). Our own script subtracts the reference crystal's result", "program": "VASP 6.6.1, with our DFT code and pydefect 0.10.1 for a charged supercell's images", "known_error": "In our tests on 16 lines of oxides with a gap, 11 shifts were 0.4 to 1.5 eV above the measured ones, by 1.1 on average, and the others, which were Ti's and those of the narrow-gap Bi₂O₂Se, were up to 0.8 below them."}, "notes": ["The hole leaves the supercell charged. The screening part includes a correction of +0.62 eV for its periodic images, with the electrons' permittivity of 4.3 that our DFT code gives in r²SCAN.", "Counted from the valence band's top, as the known error's measurements of such crystals are too, a shift tells as much of that top as of the atom's charge. Counted from the Fermi level, as most spectra are, the line would lie higher by up to that top's real distance from the conduction band. The top is r²SCAN's, whose error differs between kinds of state, so a small shift between two crystals with unlike tops may be the functional's.", "A positive shift is a higher binding energy than the reference's. The initial-state part is from the level's depth in the ground state, and the screening part is positive where the hole is screened less well than in the reference. Satellites, vibrations and surfaces are left out.", "The level's depth is from the crystal's own cell, and the screening part from two runs of the supercell with the same settings, with the hole and without. There the hole's atom is a species of its own, and the others may have softer PAW files.", "The reference was calculated at its measured structure.", "The remaining notes are on the crystal's structure and ground state.", "The gap of an oxide of Zn, Cd, In or tetravalent Sn in r²SCAN is often half the real one."], "caution": "The crystal's structure or ground state is in some doubt; see the notes after the results.", "values": {"binding_energy_from_the_valence_band_top_eV": 1115.41, "binding_energy_shift_eV": -0.99, "initial_state_part_eV": -3.03, "screening_part_eV": 2.04, "counted_from": "the valence band's top", "reference_counted_from": "the Fermi level"}, "structure": {"cell": {"a": 9.935}, "sites": [["In", "24d", 0.2864, 0, 0.25], ["Ga", "8a", 0, 0, 0], ["O", "48e", 0.0868, 0.1331, 0.6291]], "relaxed_in": "r²SCAN", "starting_structure": "an ordered model of a disordered alloy, made by putting other elements into a structure from the Materials Project or the Crystallography Open Database and relaxing it with the learned potential PET-OMat"}, "ground_state": {"method": "r²SCAN", "program": "our DFT code", "energy_above_hull_meV_per_atom": 39, "magnetic_order": "none"}, "notes_on_the_results": {"notes": ["The remaining notes are on the crystal's structure and ground state.", "Another structure of this formula, one from Alexandria in space group R-3, lies 19 meV per atom below the crystal."]}, "run_times": {"this_property": ["Our DFT code, r²SCAN DFPT permittivity and Born charges with their ground state (40 atoms, 32 k-points, further k-points of its own for the field's response): 67 s on 16 vCPUs (AMD EPYC).", "pydefect, image-charge correction: 3 s on 4 vCPUs (AMD EPYC).", "Its runs, timed or not, include those on its reference."]}}